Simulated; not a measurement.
{"formula": "TiCl2", "space_group": "Pc", "property": "magnetic ground state among collinear orders", "method": {"name": "r²SCAN+U+rVV10 (U = 1.4 eV on Ti)", "program": "dft", "known_error": "On oxides and halides with a U in our tests, it told rightly whether a magnet has a net moment or is an antiferromagnet in 158 of 184, missed measured ordered moments by 0.3 μB on average, and gave an order to 10 of 11 that really have none. Its competing phases and elements may have used any of our builds. Put on one zero, their energies agreed within 0.13 meV per atom in nine of ten, but about one magnetic run in fifty ended in another state."}, "notes": ["The moments are spins alone, and a site's is that within a sphere whose radius is about 0.4 of its atom's shortest bond.", "In our tests on five chlorides and bromides, the gap in r²SCAN with a U was up to 1.5 eV too narrow.", "With a U, an order of the d orbitals can distort a crystal far more than it really does."], "caution": "Some of these results are doubtful; see the notes after them.", "values": {"magnetic_order": "antiferromagnetic", "kind_of_order_is_decided_in_this_method": false, "net_moment_μB_per_formula_unit": 0.0, "site_moments_μB": {"Ti": [1.4, -1.4]}, "list_of_orders": [{"order": "the ground state's order (spins opposed in 2/3 of the Ti–Ti pairs at 3.47 Å, 1/3 at 6.01 Å and 2/3 at 6.56 Å)", "energy_meV_per_magnetic_atom": -443}, {"order": "spins opposed in 2/3 of the Ti–Ti pairs at 3.47 Å, 2/3 at 6.01 Å and 1/3 at 6.56 Å", "energy_meV_per_magnetic_atom": -388}, {"order": "spins opposed in 2/3 of the Ti–Ti pairs at 3.47 Å, 2/3 at 6.01 Å and 2/3 at 6.56 Å", "energy_meV_per_magnetic_atom": -388}, {"order": "parallel spins", "energy_meV_per_magnetic_atom": 0}]}, "structure": {"cell": {"a": 6.56, "b": 3.429, "c": 6.073, "beta": 107.79}, "sites": [["Ti", "2a", 0, 0.2428, 0], ["Cl", "2a", 0.2536, 0.254, 0.4085], ["Cl", "2a", 0.7464, 0.254, 0.2412]], "relaxed_in": "r²SCAN+U+rVV10 (U = 1.4 eV on Ti)", "starting_structure": "a calculated one from the Open Quantum Materials Database"}, "ground_state": {"method": "r²SCAN+U+rVV10", "program": "dft", "energy_above_hull_meV_per_atom": 114}, "notes_on_the_results": {"notes": ["By their coarse meshes of k-points, the list's energies can be several meV off.", "The crystal's structure is within 0.1 Å of space group R3m.", "The crystal's relaxation began in space group R3m with 3 atoms in the primitive cell, and didn't keep that symmetry.", "The crystal lies 114 meV per atom above another structure of this formula, a measured one (COD 9009121) in space group P-3m1.", "The magnetic order is undecided, since the states that were compared may fill their orbitals differently. The values are for the one that ends lowest. Spins are opposed in all of the Ti–Ti pairs at 3.43 Å and in none at 3.46 Å. The spins form (110) layers 1.5 Å apart, two up and two down.", "This is the lowest state found from 18 collinear starts. The list's distances and energies, per Ti, are from rougher runs with fewer k-points, on one structure close to the final one. With the two compared states relaxed and with the full k-points, this state lies 148 meV per Ti below parallel spins. The list leaves out further states, from +0.2 up. In the list, the state at 0 is a metal.", "This order drops a symmetry axis through the Ti ions, whose partly filled d level can then take a filling of its orbitals that parallel spins may have missed. So its difference from parallel spins may not be a coupling of the spins, and the order is in doubt.", "Parallel spins gain 290 meV per Ti over the state without moments, to which they first led, when they are relaxed from the opposed order's symmetrised structure and larger moments. That shifts atoms by up to 0.03 Å, and the gain includes any tilts or other moves that come with it. The comparison of the orders is with that state.", "The electrons with a U may settle in several states, and this is the lowest that a search found in this cell. The orbitals with a U have less symmetry than the starting structure, and the atoms were free to follow."]}}